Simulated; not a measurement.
{"formula": "Sr8Au2N", "space_group": "C2/m", "property": "Bader charges", "method": {"name": "r²SCAN+rVV10, with Bader's analysis of the density", "program": "our DFT code", "known_error": "In our tests on over 100 crystals, our DFT code's and VASP's mean charges of an element differed by 0.01 e in the median, and by about 0.3 e at most, in perchlorates, where our DFT code's match a calculation with all the electrons."}, "notes": ["Sites are numbered by element in the order of the structure's list, and are given only where an element's atoms differ by 0.05 e or more.", "A Bader charge is not an oxidation state: in a salt it's usually smaller, and in an alloy it also counts how the atoms share the space.", "Our own script averages the atoms' charges, and gives any maximum of the density on a bond between two like atoms of a non-metal or metalloid to those atoms.", "The values leave out spin–orbit coupling."], "caution": "Some of these results are doubtful; see the notes after them.", "values": {"mean_charges_e": null}, "structure": {"cell": {"a": 14.392, "b": 7.476, "c": 7.945, "beta": 90.05}, "sites": [["Sr", "4i", 0.1843, 0, 0.096], ["Sr", "4i", 0.3028, 0, 0.5925], ["Sr", "8j", 0.034, 0.2343, 0.7732], ["Au", "4i", 0.1029, 0, 0.4612], ["N", "2a", 0, 0, 0]], "relaxed_in": "r²SCAN+rVV10", "starting_structure": "a calculated one from the Alexandria database"}, "ground_state": {"method": "r²SCAN+rVV10", "program": "our DFT code", "energy_above_hull_meV_per_atom": 71, "magnetic_order": "ferromagnetic", "kind_of_order_is_decided_in_this_method": false}, "notes_on_the_results": {"notes": ["A run for this analysis departs from the ground state's: a moment differs by 1.67 μB. So one of the two isn't converged, or they are in different states. For that reason its figures, which follow, don't count as the crystal's values.", "Bader charges, in e, as each element's mean: Sr +0.81, Au −2.20 and N −2.06.", "Where an element's atoms differ, their charges by site are: Sr1 +0.85, Sr2 +0.83 and Sr3 +0.77.", "The atoms' regions have mean volumes, in Å³, of: Sr 36.7, Au 55.5 and N 23.0.", "The remaining notes are on the crystal's structure and ground state.", "The magnetic order is undecided, since no order with opposed spins was tried. DFT often gives a metal weak moments that the real one lacks, so this one's may not be real."]}, "run_times": {"this_property": ["Our DFT code, r²SCAN+rVV10 single point with Bader charges (11 atoms, 240 k-points, spin-polarised): 13 min on 16 vCPUs (Intel Xeon)."]}}